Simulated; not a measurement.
{"property": "XPS core-level shifts at a defect", "host": "bixbyite Y₂O₃", "formula": "Y2O3", "space_group": "Ia-3", "defect": "an interstitial H", "symbol": "H_i(-1)", "charge": -1, "series": ["Core-level shifts of the host's atoms around an interstitial guest in bixbyite Y₂O₃"], "method": "Every value is calculated by DFT, and not measured, in the plane-wave PAW program VASP 6.6.1. The cell has 160 sites, on a lattice from r²SCAN in our DFT code, with one mean-value k-point, a cutoff of 410 eV and the PAW files H, O and Y_sv. The start is the lowest state of this charge in an earlier search of many sites, shapes and spins, in r²SCAN and HSE06. Its relaxation is in the meta-GGA r²SCAN, as a closed shell. That state's bonds, charges and core levels are used to choose at most three atoms, within 5.5 Å of the defect. On that structure, r²SCAN, the screened hybrid HSE06 and the GGA PBEsol give each one's binding energy as the difference of two total energies (ΔSCF), without and with a whole core hole. Its electron leaves the cell, the valence electrons relax, and the atoms and the other core electrons are held. The hole has no spin, and there is no spin–orbit coupling. Such an energy holds a constant of the PAW file, so only its shift is given, from a reference in the same supercell. Our own code aligns each cell with the perfect one by its far atoms' core levels, and takes out the potential of a charged defect's images, as Kumagai and Oba's point charges (Phys. Rev. B 89, 195205) in the crystal's calculated static permittivity. Bader charges are from critic2, with the smooth valence density summed in the whole density's basins, so they can differ from all-electron ones. The warm-ups start from neutral atoms' density, which in a charged cell draws a harmless warning from VASP's mixer (BRMIX).", "definitions": "A positive shift is to a higher binding energy. It's that between two peaks of one sample, with one Fermi level, in the limit of few defects. A defect that moves the Fermi level also moves all the peaks together, which isn't counted. A charged defect's own potential is counted, with no screening by free carriers or by a nearby defect of the other sign. The initial-state part is from the Kohn–Sham core level in the ground state, and the screening part is the rest, which is negative where the electrons screen the hole better than at the reference. The final state is the one that an SCF with a closed shell reached, and there are no satellites, widths or intensities. Few atoms lie beside a dilute defect, so a shift doesn't show that its peak could be seen. A small v is a vacancy.", "lab_check": "This method missed its lab check, whose mark was a mean miss of 25%. On 36 shifts of a host's atom with one or two known bonds changed, r²SCAN's mean miss was 0.63 eV, or 56% of the measured shifts' mean size (59% in HSE06 and 52% in PBEsol). Of the 34 that were measured at 0.3 eV or more, it gave 33 the right sign and 1 almost no shift, but it gave the smaller shift of Si–H in silicon the wrong sign. All are lines of O, C, Si, Ge or As, so no metal's line was checked, and none was measured at a lone defect in a bulk crystal. They are of the same bond at a surface, at an interface or in a film, where its strain, screening and charge differ. Our shift was too large in 13 of the 14 where our defect was charged (mostly O–H), and too small in 15 of the 22 where it was neutral. On 6 shifts between two forms of a guest, mostly in heavily doped or implanted samples, r²SCAN's mean miss was 2.55 eV (89%), with every sign right. Most of that miss is from two shifts in SiO₂ between forms of opposite charge, which it made about 2.5 times too large.", "known_error": "In our tests in r²SCAN, a cell about twice as large moved 35 shifts at 16 charged defects by a mean 0.02 eV (1.5% of their mean size) and at most 0.08, and 12 shifts at 6 neutral ones by a mean 0.04 eV (6%) and at most 0.15, at a deep defect in silicon. A cutoff of 600 eV with harder PAW files for the light elements moved 20 shifts by a mean 0.01 eV (0.7%). Like atoms' core levels in the perfect cells differ by up to 0.04 eV, and mostly by under 0.01, so a shift of under 0.1 eV means little. Searching 61 defects again, with three times the random moves, found a lower state at 7 of their 183 stable charges (4%).", "notes": ["H has no core level."], "lines": [{"line": "Y 3d", "atom": "Y4", "which": "the Y whose bonds the defect changes most, or one of several such, which is on or near a site of its own, 2.3 Å from the nearest part of the defect", "neighbours_in_r²SCAN": "6 O at 2.24 to 2.39 Å and 1 H at 2.31 Å", "Bader_charge_in_r²SCAN_e": 2.19, "against": "the line of Y on the same kind of site in the perfect crystal", "shift_eV": {"r²SCAN": -0.31, "HSE06": -0.33, "PBEsol": -0.31}, "shift_from_the_mean_line_of_all_its_sites_eV": {"r²SCAN": -0.34, "HSE06": -0.36, "PBEsol": -0.34}, "agreement_between_methods": "The three methods agree on the sign. They span 0.02 eV, or 6% of their mean size.", "parts_in_r²SCAN_eV": {"initial_state": -0.24, "screening": -0.07}, "alignment_and_images_included_in_r²SCAN_eV": -0.21, "reference_sites_in_r²SCAN": [{"share": 0.25, "neighbours": "6 O at 2.28 Å", "Bader_charge_e": 2.21, "shift_from_the_mean_eV": 0.08}, {"is_this_atom's": true, "share": 0.75, "neighbours": "6 O at 2.25 to 2.33 Å", "Bader_charge_e": 2.2, "shift_from_the_mean_eV": -0.03}]}, {"line": "O 1s", "atom": "O7", "which": "of the O at and around the defect, the one with the largest initial-state shift, which is on or near a site of its own, 2.5 Å from the nearest part of the defect", "neighbours_in_r²SCAN": "4 Y at 2.21 to 2.29 Å", "Bader_charge_in_r²SCAN_e": -1.45, "against": "the line of O in the perfect crystal", "shift_eV": {"r²SCAN": -0.38, "HSE06": -0.39, "PBEsol": -0.35}, "agreement_between_methods": "The three methods agree on the sign. They span 0.04 eV, or 11% of their mean size.", "parts_in_r²SCAN_eV": {"initial_state": -0.4, "screening": 0.02}, "alignment_and_images_included_in_r²SCAN_eV": -0.21, "reference_sites_in_r²SCAN": [{"neighbours": "4 Y at 2.25 to 2.33 Å", "Bader_charge_e": -1.47}]}], "structure_in_r²SCAN": {"shape": "One H lies between the sites, with 4 Y at 2.31 to 2.32 Å and 6 O at 2.54 to 2.59 Å.", "largest_force_eV_per_Å": 0.03, "triplet_above_the_closed_shell_at_this_structure_and_k_point_eV": 4.56, "nearest_and_most_shifted_atoms": {"columns": "atom, x, y and z (Å from the defect's middle), Bader charge (e), and initial-state shift (eV; O 1s and Y 3d) from its own site in the perfect crystal, or for one of the defect's own atoms from its reference", "rows": ["H1 0.000 0.000 0.000 -0.68 –", "Y2 -1.485 -1.355 -1.130 +2.19 -0.24", "Y3 1.355 1.130 -1.485 +2.19 -0.24", "Y4 -1.130 1.486 1.355 +2.19 -0.24", "Y5 1.339 -1.338 1.338 +2.19 -0.22", "O6 -2.499 -0.049 0.451 -1.45 -0.40", "O7 0.049 -0.451 -2.499 -1.45 -0.40", "O8 0.451 2.499 0.049 -1.45 -0.40", "O9 0.051 -2.593 -0.069 -1.45 -0.34", "O10 -0.069 -0.050 2.593 -1.45 -0.34", "O11 2.593 0.070 0.051 -1.45 -0.34", "O12 -2.809 0.066 -2.468 -1.47 -0.23", "O13 -0.066 2.468 -2.809 -1.47 -0.23", "O14 -2.468 2.809 -0.066 -1.47 -0.23", "O15 -2.813 -2.920 0.077 -1.47 -0.27", "O16 0.077 2.814 2.920 -1.47 -0.27", "Y17 -3.883 -1.454 1.449 +2.20 -0.34", "Y18 1.455 -1.449 -3.883 +2.20 -0.34", "Y19 1.449 3.884 1.454 +2.20 -0.34"]}, "primitive_cell_Å": ["5.3045 5.3045 5.3045", "5.3045 -5.3045 -5.3045", "-5.3045 5.3045 -5.3045"], "supercell_matrix": [[-1, 1, 0], [0, -1, 1], [1, 2, 1]], "nearest_image_Å": 15}, "run_times": ["r²SCAN relaxation in VASP, with core levels and a triplet's single point (161 atoms): 1,957 s on 16 vCPUs (AMD EPYC).", "r²SCAN relaxation of the perfect cell in VASP, with core levels and Bader charges (160 atoms): 566 s on 16 vCPUs (AMD EPYC).", "r²SCAN single point in VASP, and its Bader charges in critic2, 2 runs (160 to 161 atoms): 436 to 779 s each on 16 vCPUs (AMD EPYC).", "r²SCAN single points without a core hole and with each, in VASP, from a semilocal warm-up, 3 runs (160 to 161 atoms): 897 to 3,636 s each on 16 vCPUs (AMD EPYC).", "HSE06 single point without a core hole, in VASP, from a semilocal warm-up, 2 runs (160 to 161 atoms): 2,920 to 3,844 s each on 16 vCPUs (AMD EPYC).", "HSE06 single point with a core hole, in VASP, from a semilocal warm-up, 5 runs (160 to 161 atoms): 3,004 to 4,805 s each on 16 vCPUs (AMD EPYC, Intel Xeon).", "PBEsol single points without a core hole and with each, in VASP, from a semilocal warm-up, 3 runs (160 to 161 atoms): 494 to 1,552 s each on 16 vCPUs (AMD EPYC).", "PBEsol single point without a core hole, in VASP, from a semilocal warm-up (160 atoms): 256 s on 16 vCPUs (AMD EPYC)."]}